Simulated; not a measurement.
{"formula": "ZnGa3ON3", "space_group": "P1", "property": "band gap under pressure", "method": {"name": "r²SCAN, from cells of slightly less and more volume with the shape and atoms relaxed, at 0 K", "program": "dft", "known_error": "In our tests of r²SCAN on nine mostly stiff crystals without moments, the gap's dE/d ln V was on average 1.0 eV from the measured one and its dE/dP 7 meV per GPa, though a soft crystal's error per GPa can be many times that."}, "notes": ["The remaining notes are on the crystal's structure and ground state.", "The gap of an oxide of Zn, Cd, In or tetravalent Sn in r²SCAN is often half the real one."], "values": {"gap_slope_with_pressure_meV_per_GPa": 15.6, "gap_slope_with_log_volume_eV": -2.74, "least_direct_gap_slope_with_log_volume_eV": -2.74, "hydrostatic_bulk_modulus_GPa": 175}, "structure": {"cell": {"a": 6.407, "b": 6.407, "c": 10.395, "alpha": 89.85, "beta": 89.96, "gamma": 60.01}, "sites": [["Zn", "1a", 0, 0, 0], ["Zn", "1a", 0.1612, 0.1765, 0.7457], ["Zn", "1a", 0.4941, 0.011, 0.9996], ["Zn", "1a", 0.6654, 0.6676, 0.2415], ["Ga", "1a", 0.0084, 0.4957, 0.9902], ["Ga", "1a", 0.1658, 0.1701, 0.2351], ["Ga", "1a", 0.1679, 0.6593, 0.7366], ["Ga", "1a", 0.1688, 0.664, 0.2368], ["Ga", "1a", 0.4964, 0.4934, 0.9916], ["Ga", "1a", 0.4988, 0.5008, 0.4819], ["Ga", "1a", 0.5087, 0.9958, 0.4805], ["Ga", "1a", 0.6632, 0.171, 0.235], ["Ga", "1a", 0.6634, 0.1731, 0.7357], ["Ga", "1a", 0.6726, 0.6586, 0.7364], ["Ga", "1a", 0.9952, 0.5099, 0.4811], ["Ga", "1a", 0.9954, 0.995, 0.4827], ["O", "1a", 0.1663, 0.1653, 0.5441], ["O", "1a", 0.5125, 0.9933, 0.788], ["O", "1a", 0.6707, 0.6562, 0.038], ["O", "1a", 0.9936, 0.9939, 0.786], ["N", "1a", 0.0072, 0.4969, 0.3005], ["N", "1a", 0.1594, 0.1763, 0.0499], ["N", "1a", 0.1672, 0.6665, 0.5505], ["N", "1a", 0.1703, 0.6598, 0.0501], ["N", "1a", 0.4945, 0.0098, 0.2996], ["N", "1a", 0.4957, 0.4973, 0.3], ["N", "1a", 0.4989, 0.5015, 0.7996], ["N", "1a", 0.6647, 0.1745, 0.0502], ["N", "1a", 0.666, 0.1676, 0.5506], ["N", "1a", 0.6657, 0.6665, 0.5498], ["N", "1a", 0.9934, 0.5125, 0.8013], ["N", "1a", 0.9998, 0.0005, 0.2998]], "relaxed_in": "r²SCAN", "starting_structure": "a calculated one from the Open Quantum Materials Database"}, "ground_state": {"method": "r²SCAN", "program": "dft", "energy_above_hull_meV_per_atom": 58, "band_gap_eV": 0.57, "magnetic_order": "none"}, "notes_on_the_results": {"notes": ["With 2% less and more volume (steps of 0.02 in ln V), and the shape and atoms relaxed, the pressure changes by +3.66 and −3.34 GPa, which is a bulk modulus of 175 GPa. Each 1% of volume changes a by 0.32%, b by 0.32% and c by 0.36%, and the angles too.", "The r²SCAN gap changes by +57 meV when squeezed and by −53 meV when stretched, so dE/d ln V is −2.74 eV and dE/dP is 15.6 meV per GPa.", "The gap stays direct, so the least direct gap has nearly the same slope."]}, "run_times": {"this_property": ["r²SCAN relaxation in a fixed cell, 9 runs (32 atoms, 108 k-points): from 58 s (4 steps) to 3.2 min (5 steps) on 16 vCPUs, summing to 17 min.", "r²SCAN single point with band energies, 3 runs (32 atoms, 75 k-points, bands at 61 k-points): 27 to 62 s each on 16 vCPUs, summing to 2.4 min.", "Together these used 5.2 vCPU-hours."]}}